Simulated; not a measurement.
{"formula": "H5IO6", "space_group": "P2_1/c", "property": "effective masses", "method": {"name": "r²SCAN+rVV10 without spin–orbit coupling or phonons, as the bare bands' conductivity masses, averaged over each edge's carriers at 300 K", "program": "The DFT code and BoltzTraP2 26.3.1"}, "notes": ["A carrier's mass is the harmonic mean over directions.", "The distance to the next band is the least at one k-point, among the states within 0.1 eV of the edge.", "Coordinates of k are in the reciprocal axes of the conventional cell.", "The remaining notes are on the crystal's structure and ground state.", "In a crystal of molecules, the gap in r²SCAN+rVV10 was typically 35 to 45% narrower than by G₀W₀ in our tests."], "caution": "Some of these results are doubtful; see the notes after them.", "structure": {"cell": {"a": 4.888, "b": 18.227, "c": 5.556, "beta": 120.21}, "sites": [["H", "4e", 0.0106, 0.2401, 0.2315], ["H", "4e", 0.1459, 0.0583, 0.1446], ["H", "4e", 0.3428, 0.4998, 0.157], ["H", "4e", 0.3987, 0.1338, 0.8755], ["H", "4e", 0.4546, 0.6907, 0.0174], ["I", "4e", 0.139, 0.6211, 0.1661], ["O", "4e", 0.0824, 0.5655, 0.4257], ["O", "4e", 0.1356, 0.1977, 0.345], ["O", "4e", 0.1945, 0.0804, 0.6337], ["O", "4e", 0.2248, 0.6808, 0.9283], ["O", "4e", 0.4372, 0.5504, 0.1877], ["O", "4e", 0.4776, 0.6698, 0.4663]], "relaxed_in": "r²SCAN+rVV10", "starting_structure": "a measured one from the Crystallography Open Database"}, "values": {"electron_mass_mₑ": 0.67, "electron_masses_by_direction_mₑ": {"along b": 0.57, "normal to the bc plane": 0.63, "along c": 0.9}, "electron_density_of_states_mass_mₑ": 0.67, "effective_density_of_conduction_states_at_300_K_per_cm3": 1.4e+19, "conduction_bottom_at": "Γ", "distance_to_the_next_conduction_band_eV": 0.24, "hole_mass_mₑ": 13, "hole_masses_by_direction_mₑ": {"along [101]": 9.5, "along b": 13, "at 7° from [10−1]": 23}, "hole_density_of_states_mass_mₑ": 14, "effective_density_of_valence_states_at_300_K_per_cm3": 1.3e+21, "valence_top_at": "near k = (0.24, 0.03, 0.35)", "distance_to_the_next_valence_band_eV": 0.0}, "ground_state": {"method": "r²SCAN+rVV10", "program": "dft", "energy_above_hull_meV_per_atom": 35, "magnetic_order": "none"}, "notes_on_the_results": {"notes": ["A check of the slopes at some points suggests that the interpolation makes the holes about 8% too heavy."], "on_the_method": {"known_error": "We have no test on crystals of molecules or on bands as narrow as its holes', whose masses depend strongly on the functional, and whose real carriers often hop as small polarons."}}, "run_times": {"this_property": ["r²SCAN+rVV10 single point with band energies, 7 runs (48 atoms, 24 k-points): from 8 s (bands at 1 k-point) to 93 s (bands at 320 k-points) on 16 vCPUs (Intel Xeon), summing to 6.7 min.", "BoltzTraP2, band interpolation and Boltzmann transport (48 atoms, 10 bands, 681 irreducible k-points): 21 s on 4 vCPUs (AMD EPYC).", "Together these used 1.8 vCPU-hours."]}}